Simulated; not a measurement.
{"formula": "La3Au4Sn2", "space_group": "C2/m", "property": "relaxed structure and formation energy", "method": {"name": "r²SCAN", "program": "our DFT code", "known_error": "On alloys and other crystals with few anions or none in our tests, it missed measured formation enthalpies by 0.05 eV per atom and volumes by 1.5% on average. Its competing phases and elements may have used any of our builds. Put on one zero, their energies agreed within 0.13 meV per atom in nine of ten, but about one magnetic run in fifty ended in another state."}, "notes": ["The values with spin–orbit coupling rest on a further run, with no atom moved. All the others leave it out. In our tests on six compounds, our DFT code and VASP differed by 0.01 eV per atom on average in the coupling's effect on the formation energy.", "The hull is built from a list of measured and predicted phases of these elements, in the same method. Most of those were relaxed by a learned potential and then loosely by DFT, which in a few left the potential's cell as it was.", "In our tests the cohesive energies of 22 transition metals missed by 0.4 eV per atom on average, and a compound carries its elements' errors in proportion.", "The states at the Fermi level are averaged over about 0.1 eV.", "A label such as La1 counts that element's sites, in the structure's order.", "The formation energy is relative to double hcp La, fcc Au and grey Sn.", "Our list of phases has no other structure of this formula, so none was compared.", "r²SCAN puts grey tin, the reference for Sn, about 0.1 eV per atom too far below white tin, the metal (against the real difference in Mehl et al., arXiv:2010.07168). So a metal's formation energy can be about 0.1 eV too high for each Sn atom, as our fit to measured intermetallics also finds, with a wide scatter. That changes its energy above the hull only where elemental Sn is a competing phase."], "structure": {"cell": {"a": 11.441, "b": 4.728, "c": 9.212, "beta": 112.9}, "sites": [["La", "2a", 0, 0, 0], ["La", "4i", 0.3517, 0, 0.3172], ["Au", "4i", 0.0821, 0, 0.4169], ["Au", "4i", 0.2828, 0, 0.9469], ["Sn", "4i", 0.365, 0, 0.7025]], "relaxed_in": "r²SCAN", "before_relaxation": {"source": "a calculated one from the Alexandria database", "space_group": "C2/m", "cell": {"a": 11.468, "b": 4.76, "c": 9.259, "beta": 113.8}, "sites": [["La", "2a", 0, 0, 0], ["La", "4i", 0.3519, 0, 0.3167], ["Au", "4i", 0.0837, 0, 0.4191], ["Au", "4i", 0.2848, 0, 0.9478], ["Sn", "4i", 0.3634, 0, 0.7004]]}}, "values": {"formation_energy_eV_per_atom": -0.917, "energy_above_hull_meV_per_atom": 15, "cohesive_energy_eV_per_atom": 4.47, "band_gap_eV": 0.0, "states_at_fermi_level_per_eV_per_atom": 0.27, "unenhanced_sommerfeld_coefficient_mJ_per_K2_per_mol_of_atoms": 0.63, "density_g_per_cm3": 10.43, "volume_Å3_per_atom": 25.5, "magnetic_order": "none", "formation_energy_with_spin_orbit_eV_per_atom": -0.934, "band_gap_with_spin_orbit_eV": 0.0, "states_at_fermi_level_with_spin_orbit_per_eV_per_atom": 0.28, "dimensions_of_bonding": 3, "is_polar": false, "nearest_neighbours_Å": {"Au–Sn": 2.76, "La–Au": 3.19}, "neighbours": {"La1": "8 Au (4 at 3.33, 2 at 3.46 and 2 at 3.58 Å), 4 Sn at 3.49 Å and 2 La at 3.95 Å", "La2": "8 Au at 3.19 to 3.55 Å, 4 Sn (1 at 3.32, 2 at 3.38 and 1 at 3.49 Å) and 2 La at 3.74 and 3.95 Å", "Au1": "3 Sn (2 at 2.77 and 1 at 3.28 Å), 1 Au at 2.85 Å and 6 La at 3.27 to 3.58 Å", "Au2": "1 Sn at 2.76 Å, 2 Au at 2.77 Å and 6 La at 3.19 to 3.46 Å", "Sn": "4 Au (1 at 2.76, 2 at 2.77 and 1 at 3.28 Å) and 6 La (1 at 3.32, 2 at 3.38 and 3 at 3.49 Å)"}, "lowest_mixture_of_other_formulas": [{"formula": "LaAuSn", "space_group": "P6_3mc", "share_of_atoms": 0.667, "formation_energy_eV_per_atom": -0.956, "structure_is_from": "the Materials Project"}, {"formula": "LaAu2", "space_group": "Imma", "share_of_atoms": 0.333, "formation_energy_eV_per_atom": -0.883, "structure_is_from": "the Materials Project"}], "energy_above_that_mixture_meV_per_atom": 15}, "notes_on_the_results": {"notes": ["DFT reaches this structure both by itself and after a learned potential has taken the relaxation's first steps. No distortion of lower symmetry was looked for, except any that an order of spins or orbitals brings, so the crystal may be unstable against one.", "No lower state came from starting with parallel spins."]}, "run_times": {"relaxation_and_ground_state": ["The learned potential PET-MAD, first guess at the structure, which DFT may not use (9 atoms): 19 s on 4 vCPUs (Intel Xeon).", "Our DFT code, r²SCAN single point, 3 runs (9 atoms): from 17 s (48 k-points, spin-polarised) to 18 s (50 k-points, spin-polarised) on 4 vCPUs (AMD EPYC), summing to 52 s.", "Our DFT code, r²SCAN single point, 3 runs (9 atoms): from 11 s (144 k-points, spin-polarised, light settings) to 15 s (480 k-points) on 16 vCPUs (AMD EPYC), summing to 38 s.", "Our DFT code, r²SCAN relaxation, 2 runs (9 atoms): 9 s (72 k-points, 4 steps) and 24 s (192 k-points, 7 steps) on 16 vCPUs (AMD EPYC).", "Our DFT code, r²SCAN single point with band energies (9 atoms, 240 k-points, bands at 298 k-points): 22 s on 16 vCPUs (AMD EPYC).", "Our DFT code, r²SCAN single point with density of states (9 atoms, 100 k-points, 800-point k-mesh for the density of states): 14 s on 16 vCPUs (AMD EPYC).", "Our DFT code, r²SCAN+SOC single point with density of states (9 atoms, 100 k-points, 800-point k-mesh for the density of states): 51 s on 16 vCPUs (AMD EPYC).", "Together these used 47 vCPU-minutes."]}}